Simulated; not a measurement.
{"formula": "Tl2VF5", "space_group": "C2/c", "property": "relaxed structure and formation energy", "method": {"name": "r²SCAN+U (U = 1 eV on V)", "program": "our DFT code", "known_error": "On oxides and halides with a U in our tests, it missed measured formation enthalpies by 0.03 eV per atom and volumes by 1% on average. Its competing phases and elements may have used any of our builds. Put on one zero, their energies agreed within 0.13 meV per atom in nine of ten, but about one magnetic run in fifty ended in another state."}, "notes": ["A learned potential took the relaxation's first steps, and DFT finished it. No distortion of lower symmetry was looked for, except any that an order of spins or orbitals brings, so the crystal may be unstable against one.", "The values with spin–orbit coupling rest on a further run, with no atom moved and the spins started along c. All the others leave it out. In our tests on six compounds, our DFT code and VASP differed by 0.01 eV per atom on average in the coupling's effect on the formation energy.", "The hull is built from a list of measured and predicted phases of these elements, in the same method. Most of those were relaxed by a learned potential and then loosely by DFT, which in a few left the potential's cell as it was.", "The energies of the metals with a U, and of O₂, F₂ and Cl₂, each have a shift that is fitted to measured formation enthalpies.", "In our tests on fluorides of Cr and Co, the method favoured the metal's higher valence by about 0.2 eV per metal atom, which bears on the energy above the hull.", "A label such as F1 counts that element's sites, in the structure's order.", "The formation energy is relative to hcp Tl, V's fitted energy and F₂'s fitted energy.", "Our list of phases has no other structure of this formula, so none was compared.", "In our tests on five chlorides and bromides, the gap in r²SCAN with a U was up to 1.5 eV too narrow. We have tested no fluoride, whose gap may be several eV too narrow.", "r²SCAN+U can choose the wrong magnetic order, or give one to a crystal that really has none."], "caution": "Some of these results are doubtful; see the notes after them.", "values": {"formation_energy_eV_per_atom": -2.614, "energy_above_hull_meV_per_atom": 0, "band_gap_eV": 1.89, "gap_is_direct": false, "least_direct_gap_eV": 1.9, "density_g_per_cm3": 6.83, "volume_Å3_per_atom": 16.86, "magnetic_order": "antiferromagnetic", "kind_of_order_is_decided_in_this_method": true, "net_moment_μB_per_formula_unit": 0.0, "formation_energy_with_spin_orbit_eV_per_atom": -2.565, "band_gap_with_spin_orbit_eV": 1.87, "dimensions_of_bonding": 3, "is_polar": false, "nearest_neighbours_Å": {"V–F": 1.91, "Tl–F": 2.65}, "neighbours": {"Tl": "7 F at 2.65 to 3.07 Å [1 more F at 3.63 Å]", "V": "6 F (2 at 1.91, 2 at 1.92 and 2 at 2.04 Å) [VF₆ octahedron]", "F1": "2 V at 2.04 Å (143° apart) and 2 Tl at 3.07 Å", "F2": "1 V at 1.91 Å and 3 Tl (1 at 2.65, 1 at 2.70 and 1 at 2.90 Å)", "F3": "1 V at 1.92 Å and 3 Tl (1 at 2.74, 1 at 2.78 and 1 at 2.97 Å)"}, "shortest_distances_of_other_pairs_Å": {"Tl–Tl": 3.7, "Tl–V": 3.81, "V–V": 3.87}, "lowest_mixture_of_other_formulas": [{"formula": "Tl3VF6", "space_group": "P2_1/c", "share_of_atoms": 0.625, "formation_energy_eV_per_atom": -2.471, "structure_is_from": "Alexandria"}, {"formula": "TlVF4", "space_group": "C2/c", "share_of_atoms": 0.375, "formation_energy_eV_per_atom": -2.828, "structure_is_by_analogy": true}], "energy_above_that_mixture_meV_per_atom": -9}, "structure": {"cell": {"a": 13.578, "b": 6.074, "c": 7.737, "beta": 122.29}, "sites": [["Tl", "8f", 0.1636, 0.5038, 0.4767], ["V", "4a", 0, 0, 0], ["F", "4e", 0, 0.8931, 0.25], ["F", "8f", 0.0493, 0.2868, 0.1169], ["F", "8f", 0.1584, 0.097, 0.6235]], "relaxed_in": "r²SCAN+U (U = 1 eV on V)", "before_relaxation": {"source": "a calculated one from the Alexandria database", "space_group": "C2/c", "cell": {"a": 13.8, "b": 6.303, "c": 7.896, "beta": 122.52}, "sites": [["Tl", "8f", 0.1629, 0.496, 0.4816], ["V", "4a", 0, 0, 0], ["F", "4e", 0, 0.8975, 0.25], ["F", "8f", 0.0514, 0.2826, 0.1157], ["F", "8f", 0.1593, 0.0974, 0.6254]]}}, "notes_on_the_results": {"notes": ["Through its 7 F, Tl shares a face with 1 Tl, edges with 4 Tl and 2 V, and corners with 2 Tl and 4 V. Through its 6 F, V shares edges with 4 Tl, and corners with 8 Tl and 2 V (V–F–V 143°).", "The relaxed crystal is itself among the listed phases, one from Alexandria.", "Occupations of the d shells' natural orbitals, out of 1 for each spin, with U = 1 eV on V: V, majority 0.99 × 2, 0.24, 0.16, 0.12 and minority 0.20, 0.15, 0.10, 0.07 × 2.", "The electrons with a U may settle in several states, and this is the lowest that a search found in this cell.", "The band gap is indirect, from the zone-boundary point k = (0.5, 0.5, 0) to a point near k = (0.56, 0.27, 0). The least direct gap lies at a point near k = (0.67, 0.33, −0.04). Here k is in the reciprocal axes of the conventional cell."]}, "run_times": {"relaxation_and_ground_state": ["The learned potential PET-OMat, first guess at the structure, which DFT may not use (16 atoms): 7 s on 4 vCPUs (AMD EPYC).", "Our DFT code, r²SCAN+U single point, 8 runs (16 atoms): from 6 s (36 k-points, light settings) to 34 s (36 k-points, spin-polarised) on 4 vCPUs, summing to 2.5 min.", "Our DFT code, r²SCAN+U single point, 7 runs (spin-polarised, light settings): from 8 s (16 atoms, 36 k-points) to 30 s (32 atoms, 25 k-points) on 16 vCPUs (Intel Xeon), summing to 2.0 min.", "Our DFT code, r²SCAN+U search for the lowest filling of the orbitals, 2 runs (16 atoms, 12 k-points, spin-polarised, light settings): 22 s to 3.0 min each on 4 vCPUs (Intel Xeon).", "Our DFT code, r²SCAN+U relaxation, 3 runs (16 atoms, spin-polarised): from 17 s (36 k-points, 8 steps) to 65 s (144 k-points, 4 steps) on 16 vCPUs (Intel Xeon), summing to 1.7 min.", "Our DFT code, r²SCAN+U single point with band energies, 3 runs (16 atoms, spin-polarised): from 10 s (30 k-points, bands at 19 k-points) to 49 s (144 k-points, bands at 159 k-points) on 16 vCPUs (Intel Xeon), summing to 97 s.", "Our DFT code, r²SCAN+U+SOC single point with band energies (16 atoms, 30 k-points, bands at 19 k-points): 37 s on 16 vCPUs (Intel Xeon).", "Together these used 2.0 vCPU-hours."]}}